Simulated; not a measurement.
{"formula": "Tl2MoO4", "space_group": "C2", "property": "Pockels effect", "method": {"name": "r²SCAN perturbation theory for χ⁽²⁾, the Raman tensors, the Born charges and the vibrations at Γ, in a clamped cell at 0 K and at low optical frequency", "program": "The DFT code, with our own scripts for combining those by Veithen, Gonze and Ghosez's formula", "known_error": "In our tests on ten bulk crystals with gaps over 1.5 eV in r²SCAN, a main entry was typically 16% from the measured one and 0.6 to 1.3 times it, but three or four times off against films of AlN and GaN, and other entries were rougher."}, "notes": ["r is in Voigt's notation, with x along a, y along b and z normal to both. Symmetry gives the entries that aren't listed, and all change sign in the inverted crystal.", "Each largest value is over all polarisations of the light and directions of the field. The field's sense, which isn't given, is the one that makes r positive, and its parts' signs follow that.", "A field E changes the refractive index n by −n³rE/2.", "The electrons' and the ions' parts are given for the six largest entries only.", "The tests that give the known error had no compound of Tl.", "The values leave out spin–orbit coupling.", "The remaining notes are on the crystal's structure and ground state.", "In a wide-gap oxide of Ti, V, Nb, Ta, Mo or W, the gap in r²SCAN is typically 0 to 15% below the measured edge of absorption, by our tests.", "With spin–orbit coupling a gap in r²SCAN is usually too narrow, so it needn't be nearer the real one than the gap without."], "structure": {"cell": {"a": 10.454, "b": 6.498, "c": 8.046, "beta": 91.41}, "sites": [["Tl", "2a", 0, 0, 0], ["Tl", "2b", 0, 0.0422, 0.5], ["Tl", "4c", 0.164, 0.4974, 0.8183], ["Mo", "4c", 0.1609, 0.5194, 0.3075], ["O", "4c", 0.0506, 0.726, 0.3024], ["O", "4c", 0.0841, 0.3152, 0.1973], ["O", "4c", 0.1981, 0.437, 0.5125], ["O", "4c", 0.1973, 0.0928, 0.7943]], "relaxed_in": "r²SCAN", "starting_structure": "a measured one from the Crystallography Open Database"}, "values": {"largest_r_pm_per_V": 3.18, "largest_n3r_pm_per_V": 28.1, "largest_n3r_over_the_permittivity_along_the_field_pm_per_V": 1.64, "of_the_largest_r": {"light_polarised": "at θ = 87° from z and φ = 133° from x", "field": "at θ = 77° from z and φ = 8° from x", "electrons_part_pm_per_V": 0.83, "ions_part_pm_per_V": 2.36, "clamped_permittivity_along_the_field": 17.4, "vibrations_that_give_most": [{"frequency_cm-1": 34, "part_pm_per_V": 0.99, "kinetic_energy": "94% on Tl"}, {"frequency_cm-1": 74, "part_pm_per_V": 0.73, "kinetic_energy": "42% on O, 32% on Mo and 26% on Tl"}, {"frequency_cm-1": 67, "part_pm_per_V": 0.42, "kinetic_energy": "52% on Tl, 26% on O and 22% on Mo"}]}, "r_pm_per_V": {"r61": -3.05, "r22": 1.68, "r32": 1.24, "r43": -0.92, "r12": -0.91, "r63": -0.79, "r52": 0.67, "r41": 0.51}, "electrons_parts_pm_per_V": {"r61": -0.86, "r22": 0.42, "r32": 0.46, "r43": 0.46, "r12": -0.81, "r63": -0.09}, "ions_parts_pm_per_V": {"r61": -2.19, "r22": 1.26, "r32": 0.78, "r43": -1.38, "r12": -0.1, "r63": -0.71}, "refractive_indices_for_light_polarised": {"along b": 2.04, "at θ = 16° from z and φ = 180° from x": 2.045, "at θ = 74° from z and φ = 0° from x": 2.103}}, "ground_state": {"method": "r²SCAN", "program": "dft", "energy_above_hull_meV_per_atom": 0, "magnetic_order": "none"}, "notes_on_the_results": {"notes": ["The electrons' response keeps r²SCAN's own gap, which is about 3.5 eV on its k-mesh, though a mesh can miss the band edges. The cell is clamped, as above its acoustic resonances, so the part that a piezoelectric strain adds is left out.", "An assumed error of 0.06 eV/Å² in the force constants could change the largest r by about 0.36 pm/V.", "The product n³r is largest for about the same light and field as r.", "The ratio of n³r to the clamped permittivity along the field is largest for about the same light and field as r."]}, "run_times": {"this_property": ["r²SCAN DFPT Raman tensors and χ⁽²⁾ with their ground state (14 atoms, 18 k-points, 48-point k-mesh for the density and further k-points of its own for the field's response): 2.2 min on 16 vCPUs (Intel Xeon).", "r²SCAN DFPT Γ-point phonons, permittivity and Born charges with their ground state (14 atoms, 36 k-points, further k-points of its own for the field's response): 43 s on 16 vCPUs (AMD EPYC).", "r²SCAN DFPT Γ-point phonons with their ground state (14 atoms, 144 k-points): 83 s on 16 vCPUs (AMD EPYC).", "Together these used 69 vCPU-minutes."]}}